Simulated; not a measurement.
{"formula": "Ta5RhIr4", "space_group": "P4/mmm", "property": "electric field gradients and quadrupole couplings", "method": {"name": "r²SCAN", "program": "our DFT code", "known_error": "In our tests on 74 crystals, 83 quadrupole couplings of various elements lay typically 10% from the measured ones, and within 25% four times in five, though small ones can be far off."}, "notes": ["The gradients are for atoms at rest. Vzz is the tensor's principal value of largest size. A coupling is the size of eQVzz/h, for the isotope's tabulated quadrupole moment Q (Stone, IAEA, INDC(NDS)-0833, 2021). A site's number counts its element's sites in the structure's order. The gradients are calculated with harder PAW data than usual, which can change the gradients at elements other than Ir by about a tenth.", "Spin–orbit coupling is left out, which can move the gradients at and beside Ta and Ir. In our tests it moved some heavy elements' by next to nothing, and Bi's in Bi₂Se₃ by over half."], "caution": "Some of these results are doubtful; see the notes after them.", "values": {"sites": {"Ta1": {"Vzz_1e21_V_per_m2": 3.17, "asymmetry": 0.0, "isotope": "181Ta", "quadrupole_coupling_size_MHz": 243, "highest_NQR_line_MHz": 52.1}, "Ta2": {"Vzz_1e21_V_per_m2": 2.94, "asymmetry": 0.0, "isotope": "181Ta", "quadrupole_coupling_size_MHz": 225, "highest_NQR_line_MHz": 48.3}, "Ta3": {"Vzz_1e21_V_per_m2": 1.21, "asymmetry": 0.0, "isotope": "181Ta", "quadrupole_coupling_size_MHz": 92.7, "highest_NQR_line_MHz": 19.9}, "Rh": {"Vzz_1e21_V_per_m2": 2.32, "asymmetry": 0.0}}}, "structure": {"cell": {"a": 2.867, "c": 19.209}, "sites": [["Ta", "1a", 0, 0, 0], ["Ta", "2g", 0, 0, 0.2005], ["Ta", "2g", 0, 0, 0.4005], ["Rh", "1d", 0.5, 0.5, 0.5], ["Ir", "2h", 0.5, 0.5, 0.1], ["Ir", "2h", 0.5, 0.5, 0.3009]], "relaxed_in": "r²SCAN", "starting_structure": "a calculated one from the Alexandria database"}, "ground_state": {"method": "r²SCAN", "program": "our DFT code", "energy_above_hull_meV_per_atom": 18, "magnetic_order": "none"}, "notes_on_the_results": {"notes": ["At Ir2, a coarser mesh of k-points changes the gradient by 6%.", "By Löwdin's projections, Ir1's d orbitals hold 7.92 electrons, and dxy + dx²−y² − (dxz + dyz)/2 − dz² is 0.00, with z along the axis of Vzz; Ir2's d orbitals hold 7.91 electrons, and dxy + dx²−y² − (dxz + dyz)/2 − dz² is +0.01, with z along the axis of Vzz. These counts move charge from anions to cations, so they compare only between sites with like neighbours, and to about 0.03 electron. A positive imbalance makes Vzz more positive, but uneven p orbitals, which aren't counted, often outweigh it.", "The gradient at Ir1 and Ir2 is less sure than the known error says. In our repeats of gradients over 0.3 × 10²¹ V/m² that passed our other checks, our DFT code's and VASP's sizes differed by over a quarter at 17 of 48 sites of Ni and 12 of 44 of Ir, against 4% of all others.", "At Ta1, Ta2, Ta3 and Rh, a coarser mesh of k-points may change the gradient by up to a quarter, or by 0.04 × 10²¹ V/m² where it is small."]}, "run_times": {"this_property": ["Our DFT code, r²SCAN single point with electric field gradients (10 atoms, 2,352 k-points, 800 eV cutoff): 93 s on 16 vCPUs (AMD EPYC).", "Our DFT code, r²SCAN single point with electric field gradients (10 atoms, 1,156 k-points, 800 eV cutoff): 3.1 min on 4 vCPUs (AMD EPYC).", "Our DFT code, r²SCAN single point (10 atoms, 576 k-points): 27 s on 4 vCPUs (AMD EPYC).", "Together these used 39 vCPU-minutes."]}}